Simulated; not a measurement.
{"formula": "Li4As2O7", "space_group": "P-1", "property": "Bader charges", "method": {"name": "r²SCAN, with Bader's analysis of the density", "program": "our DFT code", "known_error": "In our tests on over 100 crystals, our DFT code's and VASP's mean charges of an element differed by 0.01 e in the median, and by about 0.3 e at most, in perchlorates, where our DFT code's match a calculation with all the electrons."}, "notes": ["Sites are numbered by element in the order of the structure's list, and are given only where an element's atoms differ by 0.05 e or more.", "A Bader charge is not an oxidation state: in a salt it's usually smaller, and in an alloy it also counts how the atoms share the space.", "Our own script averages the atoms' charges, and gives any maximum of the density on a bond between two like atoms of a non-metal or metalloid to those atoms.", "The remaining notes are on the crystal's structure and ground state.", "The gap in r²SCAN is typically 20 to 30% too narrow, by our tests."], "values": {"mean_charges_e": {"Li": 0.9, "As": 2.83, "O": -1.32}, "charges_of_unlike_sites_e": {"O1": -1.32, "O2": -1.36, "O3": -1.35, "O4": -1.21, "O5": -1.35, "O6": -1.35, "O7": -1.32}, "mean_basin_volumes_Å3": {"Li": 3.1, "As": 7.7, "O": 17.6}}, "structure": {"cell": {"a": 5.272, "b": 7.855, "c": 8.142, "alpha": 63.48, "beta": 89.63, "gamma": 89.53}, "sites": [["Li", "2i", 0.1827, 0.3669, 0.0193], ["Li", "2i", 0.1898, 0.5245, 0.5963], ["Li", "2i", 0.3113, 0.2375, 0.4552], ["Li", "2i", 0.3145, 0.8173, 0.7463], ["As", "2i", 0.1821, 0.945, 0.3235], ["As", "2i", 0.3193, 0.6512, 0.1756], ["O", "2i", 0.1303, 0.052, 0.6528], ["O", "2i", 0.1786, 0.4944, 0.3702], ["O", "2i", 0.1923, 0.6374, 0.9935], ["O", "2i", 0.2459, 0.8821, 0.1443], ["O", "2i", 0.3108, 0.1618, 0.2495], ["O", "2i", 0.3234, 0.7793, 0.5123], ["O", "2i", 0.3682, 0.3776, 0.814]], "relaxed_in": "r²SCAN", "starting_structure": "a calculated one from the Materials Cloud three-dimensional crystals database, as copied in the data set Massive Atomic Diversity"}, "ground_state": {"method": "r²SCAN", "program": "our DFT code", "energy_above_hull_meV_per_atom": 8, "magnetic_order": "none"}, "run_times": {"this_property": ["Our DFT code, r²SCAN single point with Bader charges (26 atoms, 140 k-points): 16 s on 16 vCPUs (AMD EPYC)."]}}